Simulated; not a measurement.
{"series": "On LaF₃(0001), a reagent hands one H to one La atom, and leaves with one of the surface's halogen atoms", "what_changes": "the reagent", "about": "These values are gathered from the members' own records, and the series may have further members that aren't given here. A pair of members is compared in the methods that have both. The methods disagree on it if two put it in opposite orders, each by more than any stated margin, and it's otherwise too close to tell if one is within that margin. Signs are counted likewise. A percentage is null where the mean size is within the margin. Agreement between methods doesn't show that they're right.", "quantities": [{"quantity": "the barrier from the lowest earlier minimum on the surface to the saddle, in eV", "methods_and_checks": ["A model of a step in thermal atomic layer etching. Materials and reagents are varied systematically, so this pair needn't be a known or workable etch. A star marks what is bound to the surface. Each gas is the one written molecule, though some would condense or form dimers, as those of Al and Ga do strongly. Plane-wave PAW DFT on slabs in the DFT code, with no zero-point terms. A learned potential proposed the structures, r²SCAN+rVV10 converged them, and any other method is a single point on those. This sort missed our check against the temperatures at which chlorosilanes begin to exchange Cl for F on fluoride powders, which tests only an order. Over 14 cases, the path's highest point over the free reagent in r²SCAN+rVV10 put 16 of 22 like pairs (73%) in the measured order, where the mark was 75% and chance gives 50%. No other reagent or sort of surface was tested. Si(CH₃)₄, which doesn't react, lay above SiCl₄ on 5 of the 5 fluorides that have both values, where the mark was 5 of 6. No single step's measured barrier was found. RPBE has no dispersion term, so can put a state that dispersion binds, as it does a large adsorbed molecule, far too high. The methods' agreement is therefore also counted without it. A search with twice the effort and another seed led DFT to a highest saddle or a product over 0.1 eV lower in 8 of 28 repeated cases (by up to 1.19 eV), and to another sort of outcome in 3. On bare oxides alone, it found a lower one in 4 of 7. "], "members": [{"member": "AlH(CH₃)₂", "note": "F* + AlH(CH₃)₂ → H* + AlF(CH₃)₂. Al goes to a bridging F of the same La atom. In r²SCAN+rVV10 this path's own products lie 1.5 eV above the saddle. At the path's start the Al has already drawn F98 2.4 Å from its site on the reacting atom, and the H has taken that site. That move's saddle wasn't sought. At the given saddle the Al takes a second F, after which it lets go of the H.", "r²SCAN+rVV10": 0.8, "HSE06-D3(BJ)": 0.76, "rev-vdW-DF2": 0.75, "RPBE": 0.68, "ωB97M-V": 0.8}, {"member": "SiHCl(CH₃)₂", "note": "F* + SiHCl(CH₃)₂ → H* + SiFCl(CH₃)₂. Si goes to a bridging F of the same La atom. The Si–F bond is already made at the path's start, so its saddle is only a later part's, and an earlier one may lie higher. In r²SCAN+rVV10 this path's own products lie 0.5 eV above the saddle. Its own record lists a doubt. It counts from the gas bound at another site.", "r²SCAN+rVV10": 1.1, "HSE06-D3(BJ)": 1.05, "rev-vdW-DF2": 1.11, "RPBE": 1.12, "ωB97M-V": 1.09}], "agreement": {"margin": 0.03, "all methods but RPBE": {"on_each_member's_sign": {"agree": 2, "disagree": 0}, "on_each_pair's_order": {"agree": 1, "disagree": 0}}, "all methods": {"on_each_member's_sign": {"agree": 2, "disagree": 0}, "on_each_pair's_order": {"agree": 1, "disagree": 0}}, "HSE06-D3(BJ) against r²SCAN+rVV10": {"on_each_member's_sign": {"agree": 2, "disagree": 0}, "on_each_pair's_order": {"agree": 1, "disagree": 0}, "mean_difference": -0.045, "mean_absolute_difference_as_percent_of_the_mean_size": 4.7, "mean_absolute_difference_in_changes_between_members_as_percent_of_their_mean_size": 3.3}, "rev-vdW-DF2 against r²SCAN+rVV10": {"on_each_member's_sign": {"agree": 2, "disagree": 0}, "on_each_pair's_order": {"agree": 1, "disagree": 0}, "mean_difference": -0.02, "mean_absolute_difference_as_percent_of_the_mean_size": 3.2, "mean_absolute_difference_in_changes_between_members_as_percent_of_their_mean_size": 20.0}, "ωB97M-V against r²SCAN+rVV10": {"on_each_member's_sign": {"agree": 2, "disagree": 0}, "on_each_pair's_order": {"agree": 1, "disagree": 0}, "mean_difference": -0.005, "mean_absolute_difference_as_percent_of_the_mean_size": 0.5, "mean_absolute_difference_in_changes_between_members_as_percent_of_their_mean_size": 3.3}, "RPBE against r²SCAN+rVV10": {"on_each_member's_sign": {"agree": 2, "disagree": 0}, "on_each_pair's_order": {"agree": 1, "disagree": 0}, "mean_difference": -0.05, "mean_absolute_difference_as_percent_of_the_mean_size": 7.4, "mean_absolute_difference_in_changes_between_members_as_percent_of_their_mean_size": 46.7}}}, {"quantity": "the saddle's energy from the gas, in eV", "methods_and_checks": ["A model of a step in thermal atomic layer etching. Materials and reagents are varied systematically, so this pair needn't be a known or workable etch. A star marks what is bound to the surface. Each gas is the one written molecule, though some would condense or form dimers, as those of Al and Ga do strongly. Plane-wave PAW DFT on slabs in the DFT code, with no zero-point terms. A learned potential proposed the structures, r²SCAN+rVV10 converged them, and any other method is a single point on those. This sort missed our check against the temperatures at which chlorosilanes begin to exchange Cl for F on fluoride powders, which tests only an order. Over 14 cases, the path's highest point over the free reagent in r²SCAN+rVV10 put 16 of 22 like pairs (73%) in the measured order, where the mark was 75% and chance gives 50%. No other reagent or sort of surface was tested. Si(CH₃)₄, which doesn't react, lay above SiCl₄ on 5 of the 5 fluorides that have both values, where the mark was 5 of 6. No single step's measured barrier was found. RPBE has no dispersion term, so can put a state that dispersion binds, as it does a large adsorbed molecule, far too high. The methods' agreement is therefore also counted without it. A search with twice the effort and another seed led DFT to a highest saddle or a product over 0.1 eV lower in 8 of 28 repeated cases (by up to 1.19 eV), and to another sort of outcome in 3. On bare oxides alone, it found a lower one in 4 of 7. "], "members": [{"member": "AlH(CH₃)₂", "note": "F* + AlH(CH₃)₂ → H* + AlF(CH₃)₂. Al goes to a bridging F of the same La atom. In r²SCAN+rVV10 this path's own products lie 1.5 eV above the saddle. At the path's start the Al has already drawn F98 2.4 Å from its site on the reacting atom, and the H has taken that site. That move's saddle wasn't sought. At the given saddle the Al takes a second F, after which it lets go of the H.", "r²SCAN+rVV10": -1.01, "HSE06-D3(BJ)": -1.1, "rev-vdW-DF2": -0.78, "RPBE": -0.05, "ωB97M-V": -0.97}, {"member": "SiHCl(CH₃)₂", "note": "F* + SiHCl(CH₃)₂ → H* + SiFCl(CH₃)₂. Si goes to a bridging F of the same La atom. The Si–F bond is already made at the path's start, so its saddle is only a later part's, and an earlier one may lie higher. In r²SCAN+rVV10 this path's own products lie 0.5 eV above the saddle. Its own record lists a doubt.", "r²SCAN+rVV10": 0.48, "HSE06-D3(BJ)": 0.37, "rev-vdW-DF2": 0.64, "RPBE": 1.5, "ωB97M-V": 0.45}], "agreement": {"margin": 0.03, "all methods but RPBE": {"on_each_member's_sign": {"agree": 2, "disagree": 0}, "on_each_pair's_order": {"agree": 1, "disagree": 0}}, "all methods": {"on_each_member's_sign": {"agree": 2, "disagree": 0}, "on_each_pair's_order": {"agree": 1, "disagree": 0}}, "HSE06-D3(BJ) against r²SCAN+rVV10": {"on_each_member's_sign": {"agree": 2, "disagree": 0}, "on_each_pair's_order": {"agree": 1, "disagree": 0}, "mean_difference": -0.1, "mean_absolute_difference_as_percent_of_the_mean_size": 13.4, "mean_absolute_difference_in_changes_between_members_as_percent_of_their_mean_size": 1.3}, "rev-vdW-DF2 against r²SCAN+rVV10": {"on_each_member's_sign": {"agree": 2, "disagree": 0}, "on_each_pair's_order": {"agree": 1, "disagree": 0}, "mean_difference": 0.195, "mean_absolute_difference_as_percent_of_the_mean_size": 26.2, "mean_absolute_difference_in_changes_between_members_as_percent_of_their_mean_size": 4.7}, "ωB97M-V against r²SCAN+rVV10": {"on_each_member's_sign": {"agree": 2, "disagree": 0}, "on_each_pair's_order": {"agree": 1, "disagree": 0}, "mean_difference": 0.005, "mean_absolute_difference_as_percent_of_the_mean_size": 4.7, "mean_absolute_difference_in_changes_between_members_as_percent_of_their_mean_size": 4.7}, "RPBE against r²SCAN+rVV10": {"on_each_member's_sign": {"agree": 2, "disagree": 0}, "on_each_pair's_order": {"agree": 1, "disagree": 0}, "mean_difference": 0.99, "mean_absolute_difference_as_percent_of_the_mean_size": 132.9, "mean_absolute_difference_in_changes_between_members_as_percent_of_their_mean_size": 4.0}}}, {"quantity": "the adsorption energy, in eV", "methods_and_checks": ["A model of a step in thermal atomic layer etching. Materials and reagents are varied systematically, so this pair needn't be a known or workable etch. A star marks what is bound to the surface. Each gas is the one written molecule, though some would condense or form dimers, as those of Al and Ga do strongly. Plane-wave PAW DFT on slabs in the DFT code, with no zero-point terms. A learned potential proposed the structures, r²SCAN+rVV10 converged them, and any other method is a single point on those. This sort missed our check against the temperatures at which chlorosilanes begin to exchange Cl for F on fluoride powders, which tests only an order. Over 14 cases, the path's highest point over the free reagent in r²SCAN+rVV10 put 16 of 22 like pairs (73%) in the measured order, where the mark was 75% and chance gives 50%. No other reagent or sort of surface was tested. Si(CH₃)₄, which doesn't react, lay above SiCl₄ on 5 of the 5 fluorides that have both values, where the mark was 5 of 6. No single step's measured barrier was found. RPBE has no dispersion term, so can put a state that dispersion binds, as it does a large adsorbed molecule, far too high. The methods' agreement is therefore also counted without it. A search with twice the effort and another seed led DFT to a highest saddle or a product over 0.1 eV lower in 8 of 28 repeated cases (by up to 1.19 eV), and to another sort of outcome in 3. On bare oxides alone, it found a lower one in 4 of 7. "], "members": [{"member": "AlH(CH₃)₂", "note": "F* + AlH(CH₃)₂ → H* + AlF(CH₃)₂. The gas is bound as an adduct, by its Al to the surface's F.", "r²SCAN+rVV10": -1.81, "HSE06-D3(BJ)": -1.87, "rev-vdW-DF2": -1.53, "RPBE": -0.73, "ωB97M-V": -1.77}, {"member": "SiHCl(CH₃)₂", "note": "F* + SiHCl(CH₃)₂ → H* + SiFCl(CH₃)₂. Its own record lists a doubt.", "r²SCAN+rVV10": -0.62, "HSE06-D3(BJ)": -0.67, "rev-vdW-DF2": -0.48, "RPBE": 0.38, "ωB97M-V": -0.65}], "agreement": {"margin": 0.03, "all methods but RPBE": {"on_each_member's_sign": {"agree": 2, "disagree": 0}, "on_each_pair's_order": {"agree": 1, "disagree": 0}}, "all methods": {"on_each_member's_sign": {"agree": 1, "disagree": 1}, "on_each_pair's_order": {"agree": 1, "disagree": 0}}, "HSE06-D3(BJ) against r²SCAN+rVV10": {"on_each_member's_sign": {"agree": 2, "disagree": 0}, "on_each_pair's_order": {"agree": 1, "disagree": 0}, "mean_difference": -0.055, "mean_absolute_difference_as_percent_of_the_mean_size": 4.5, "mean_absolute_difference_in_changes_between_members_as_percent_of_their_mean_size": 0.8}, "rev-vdW-DF2 against r²SCAN+rVV10": {"on_each_member's_sign": {"agree": 2, "disagree": 0}, "on_each_pair's_order": {"agree": 1, "disagree": 0}, "mean_difference": 0.21, "mean_absolute_difference_as_percent_of_the_mean_size": 17.3, "mean_absolute_difference_in_changes_between_members_as_percent_of_their_mean_size": 11.8}, "ωB97M-V against r²SCAN+rVV10": {"on_each_member's_sign": {"agree": 2, "disagree": 0}, "on_each_pair's_order": {"agree": 1, "disagree": 0}, "mean_difference": 0.005, "mean_absolute_difference_as_percent_of_the_mean_size": 2.9, "mean_absolute_difference_in_changes_between_members_as_percent_of_their_mean_size": 5.9}, "RPBE against r²SCAN+rVV10": {"on_each_member's_sign": {"agree": 1, "disagree": 1}, "on_each_pair's_order": {"agree": 1, "disagree": 0}, "mean_difference": 1.04, "mean_absolute_difference_as_percent_of_the_mean_size": 85.6, "mean_absolute_difference_in_changes_between_members_as_percent_of_their_mean_size": 6.7}}}, {"quantity": "the reaction energy, in eV", "methods_and_checks": ["A model of a step in thermal atomic layer etching. Materials and reagents are varied systematically, so this pair needn't be a known or workable etch. A star marks what is bound to the surface. Each gas is the one written molecule, though some would condense or form dimers, as those of Al and Ga do strongly. Plane-wave PAW DFT on slabs in the DFT code, with no zero-point terms. A learned potential proposed the structures, r²SCAN+rVV10 converged them, and any other method is a single point on those. This sort missed our check against the temperatures at which chlorosilanes begin to exchange Cl for F on fluoride powders, which tests only an order. Over 14 cases, the path's highest point over the free reagent in r²SCAN+rVV10 put 16 of 22 like pairs (73%) in the measured order, where the mark was 75% and chance gives 50%. No other reagent or sort of surface was tested. Si(CH₃)₄, which doesn't react, lay above SiCl₄ on 5 of the 5 fluorides that have both values, where the mark was 5 of 6. No single step's measured barrier was found. RPBE has no dispersion term, so can put a state that dispersion binds, as it does a large adsorbed molecule, far too high. The methods' agreement is therefore also counted without it. A search with twice the effort and another seed led DFT to a highest saddle or a product over 0.1 eV lower in 8 of 28 repeated cases (by up to 1.19 eV), and to another sort of outcome in 3. On bare oxides alone, it found a lower one in 4 of 7. "], "members": [{"member": "AlH(CH₃)₂", "note": "F* + AlH(CH₃)₂ → H* + AlF(CH₃)₂. The surface after is in the lowest form that was found with the ligand on that atom, and not the path's own. In that form, 1 H lies under the surface, and no way there was calculated. So that state's energy isn't that of binding on top.", "r²SCAN+rVV10": 0.35, "rev-vdW-DF2": 0.27, "RPBE": 0.03, "HSE06-D3(BJ)": 0.23, "ωB97M-V": 0.39}, {"member": "SiHCl(CH₃)₂", "note": "F* + SiHCl(CH₃)₂ → H* + SiFCl(CH₃)₂. The surface after is in the lowest form that was found with the ligand on that atom, and not the path's own. In that form, 1 H lies under the surface, and no way there was calculated. So that state's energy isn't that of binding on top. Its own record lists a doubt.", "r²SCAN+rVV10": 0.83, "rev-vdW-DF2": 0.78, "RPBE": 0.58, "HSE06-D3(BJ)": 0.73, "ωB97M-V": 0.86}], "agreement": {"margin": 0.03, "all methods but RPBE": {"on_each_member's_sign": {"agree": 2, "disagree": 0}, "on_each_pair's_order": {"agree": 1, "disagree": 0}}, "all methods": {"on_each_member's_sign": {"agree": 1, "disagree": 0, "too_close_to_tell": 1}, "on_each_pair's_order": {"agree": 1, "disagree": 0}}, "rev-vdW-DF2 against r²SCAN+rVV10": {"on_each_member's_sign": {"agree": 2, "disagree": 0}, "on_each_pair's_order": {"agree": 1, "disagree": 0}, "mean_difference": -0.065, "mean_absolute_difference_as_percent_of_the_mean_size": 11.0, "mean_absolute_difference_in_changes_between_members_as_percent_of_their_mean_size": 6.3}, "HSE06-D3(BJ) against r²SCAN+rVV10": {"on_each_member's_sign": {"agree": 2, "disagree": 0}, "on_each_pair's_order": {"agree": 1, "disagree": 0}, "mean_difference": -0.11, "mean_absolute_difference_as_percent_of_the_mean_size": 18.6, "mean_absolute_difference_in_changes_between_members_as_percent_of_their_mean_size": 4.2}, "ωB97M-V against r²SCAN+rVV10": {"on_each_member's_sign": {"agree": 2, "disagree": 0}, "on_each_pair's_order": {"agree": 1, "disagree": 0}, "mean_difference": 0.035, "mean_absolute_difference_as_percent_of_the_mean_size": 5.9, "mean_absolute_difference_in_changes_between_members_as_percent_of_their_mean_size": 2.1}, "RPBE against r²SCAN+rVV10": {"on_each_member's_sign": {"agree": 1, "disagree": 0, "too_close_to_tell": 1}, "on_each_pair's_order": {"agree": 1, "disagree": 0}, "mean_difference": -0.285, "mean_absolute_difference_as_percent_of_the_mean_size": 48.3, "mean_absolute_difference_in_changes_between_members_as_percent_of_their_mean_size": 14.6}}}]}